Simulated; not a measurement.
{"formula": "Pd2CuAg", "space_group": "R3m", "property": "orbital make-up of the electronic states", "method": {"name": "r²SCAN, with Löwdin's projections of the states", "program": "our DFT code", "known_error": "In our tests on 61 crystals, our DFT code and VASP agreed within 0.05 eV on a centre and 1 point on a share nine times in ten, but another choice of orbitals often changes a share by 10 to 60% of itself, and typically moves a centre by 0.1 eV, or by 0.3 for an early metal's d and 0.7 for a metal's p."}, "notes": ["Our DFT code projects the states on free atoms' orbitals, made orthogonal by Löwdin's method, and our own script averages over energy, so counts and shares are approximate.", "A shell's centre is the mean energy of the middle 80% of its filled states, over all its element's atoms, and its marks are the means around their 10% and 90% points. Its count includes its share of the bonds, so a formally empty shell has one too.", "Energies are from the Fermi level, and states are counted down to −12 eV. A shell may have gaps between its marks, so its centre is a mean and needn't be a level. Weight in a distant band can pull a mark far out, and the centre too.", "Densities of states are of both spins, and are converged to about 5%, except beside narrow peaks and in dips. Those at the Fermi level are averaged over about 0.1 eV, so beside a steep edge they take in its tail.", "The rest of the states lies in shells that aren't named, such as most elements' outer s, or in no orbital, as between the atoms. Most metals' empty p shells aren't projected on, so their neighbours' counts and shares take in part of that weight."], "structure": {"cell": {"a": 2.77, "c": 26.536}, "sites": [["Pd", "3a", 0, 0, 0], ["Pd", "3a", 0, 0, 0.1782], ["Cu", "3a", 0, 0, 0.5892], ["Ag", "3a", 0, 0, 0.4223]], "relaxed_in": "r²SCAN", "starting_structure": "a calculated one from the Alexandria database"}, "values": {"filled_shells": {"Pd 4d": {"electrons_per_atom": 9.4, "centre_eV": -2.44, "lower_mark_eV": -4.5, "upper_mark_eV": -0.7}, "Cu 3d": {"electrons_per_atom": 9.8, "centre_eV": -2.08, "lower_mark_eV": -3.6, "upper_mark_eV": -0.8}, "Ag 4d": {"electrons_per_atom": 9.9, "centre_eV": -4.53, "lower_mark_eV": -5.9, "upper_mark_eV": -2.6}}, "states_at_the_fermi_level_per_eV_per_atom": 0.48, "mean_states_per_eV_per_atom_in_ranges_from_the_fermi_level": {"−1.5 to 0 eV": 1.63, "−0.3 to 0 eV": 0.53, "0 to 0.3 eV": 0.34, "0 to 1.5 eV": 0.3}, "shares_at_the_fermi_level_percent": {"Pd 4d": 70, "Cu 3d": 7, "Ag 4d": 2, "the rest": 21}, "states_at_the_fermi_level_per_eV_per_atom_of_its_element": {"Pd 4d": 0.67, "Cu 3d": 0.13, "Ag 4d": 0.032}}, "ground_state": {"method": "r²SCAN", "program": "our DFT code", "energy_above_hull_meV_per_atom": 33, "magnetic_order": "none"}, "notes_on_the_results": {"notes": ["Within 1.5 eV of the Fermi level the density of states, per eV and atom and averaged over about 0.1 eV, is highest (2.51) at −1.45 eV. Within 1.5 eV of the Fermi level it is lowest (0.28) at the upper end of that range."]}, "run_times": {"this_property": ["Our DFT code, r²SCAN single point with density of states (4 atoms, 15×15×15 k-mesh, 27×27×27 k-mesh for the density of states): 82 s on 16 vCPUs (Intel Xeon)."]}}